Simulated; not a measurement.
{"formula": "Cs2KAsCl6", "space_group": "Fm-3m", "property": "Bader charges", "method": {"name": "r²SCAN+rVV10, with Bader's analysis of the density", "program": "our DFT code", "known_error": "In our tests on over 100 crystals, our DFT code's and VASP's mean charges of an element differed by 0.01 e in the median, and by about 0.3 e at most, in perchlorates, where our DFT code's match a calculation with all the electrons."}, "notes": ["A Bader charge is not an oxidation state: in a salt it's usually smaller, and in an alloy it also counts how the atoms share the space.", "Our own script averages the atoms' charges, and gives any maximum of the density on a bond between two like atoms of a non-metal or metalloid to those atoms.", "The remaining notes are on the crystal's structure and ground state.", "The gap of a halide in r²SCAN+rVV10 is typically 25 to 35% too narrow, by our tests."], "structure": {"cell": {"a": 10.813}, "sites": [["Cs", "8c", 0.25, 0.25, 0.25], ["K", "4a", 0, 0, 0], ["As", "4b", 0.5, 0.5, 0.5], ["Cl", "24e", 0.2701, 0, 0]], "relaxed_in": "r²SCAN+rVV10", "starting_structure": "a calculated one from the Open Quantum Materials Database"}, "values": {"mean_charges_e": {"Cs": 0.89, "K": 0.83, "As": 1.39, "Cl": -0.67}, "mean_basin_volumes_Å3": {"Cs": 40.6, "K": 18.7, "As": 13.5, "Cl": 33.7}}, "ground_state": {"method": "r²SCAN+rVV10", "program": "our DFT code", "energy_above_hull_meV_per_atom": 32, "magnetic_order": "none"}, "run_times": {"this_property": ["Our DFT code, r²SCAN+rVV10 single point with Bader charges (10 atoms, 5×5×5 k-mesh): 11 s on 4 vCPUs (AMD EPYC)."]}}